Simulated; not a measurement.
{"formula": "GdBiO2I2", "space_group": "P4mm", "property": "Mössbauer parameters", "of": {"nucleus": "155Gd"}, "method": {"name": "r²SCAN+rVV10", "program": "dft", "known_error": "In our tests its isomer shifts missed 17 measured ones by 0.02 mm/s on average, of a range of 0.7."}, "notes": ["The parameters are for atoms at rest. Velocities are for the γ ray of 86.5 keV. The coupling is eQVzz, for the ground level's tabulated quadrupole moment Q of +1270 mb (Stone, IAEA, INDC(NDS)-0833, 2021).", "The isomer shift is against a source in SmPd₃, from the density at the nucleus by a straight line that is fitted to the measured shifts of 17 sites. Thirteen of those sites are in closely related silicides, and none is in an oxide. In our tests on three metals, Vzz was 0.4 to 1.6 times the measured one.", "Spin–orbit coupling is left out, which can move the gradients at and beside Gd, Bi and I. In our tests it moved some heavy elements' by next to nothing, and Bi's in Bi₂Se₃ by over half.", "The gradients are those of the magnetic state, whose order, uneven filling of the orbitals or slight distortion can give a site a gradient or an asymmetry that the structure's symmetry forbids.", "The remaining notes are on the crystal's structure and ground state.", "Without spin–orbit coupling, a wide gap in r²SCAN+rVV10 of an oxide of Bi is typically within about 10% of the measured edge of absorption.", "With spin–orbit coupling a gap in r²SCAN+rVV10 is usually too narrow, so it needn't be nearer the real one than the gap without.", "r²SCAN+rVV10 can choose the wrong magnetic order, or give one to a crystal that really has none."], "values": {"sites": {"Gd": {"isomer_shift_mm_per_s": 0.52, "quadrupole_coupling_mm_per_s": 6.42, "Vzz_1e21_V_per_m2": 14.6, "asymmetry": 0, "Vzz_axis": "along c"}}}, "structure": {"cell": {"a": 3.977, "c": 9.212}, "sites": [["Gd", "1a", 0, 0, 0], ["Bi", "1b", 0.5, 0.5, 0.2542], ["O", "2c", 0.5, 0, 0.1226], ["I", "1a", 0, 0, 0.4579], ["I", "1b", 0.5, 0.5, 0.8003]], "relaxed_in": "r²SCAN+rVV10", "starting_structure": "a calculated one from the Open Quantum Materials Database"}, "ground_state": {"method": "r²SCAN+rVV10", "program": "dft", "energy_above_hull_meV_per_atom": 12, "magnetic_order": "antiferromagnetic"}, "notes_on_the_results": {"notes": ["No hyperfine field is given, since in our tests at Eu and Gd its contact part was 3 to 8 times the whole measured field."]}, "run_times": {"this_property": ["r²SCAN+rVV10 single point with electric field gradients (12 atoms, 128 k-points, spin-polarised): 2.1 min on 4 vCPUs (Intel Xeon)."]}}